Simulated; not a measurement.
{"formula": "Pb2Eu2O7", "space_group": "Fd-3m", "property": "effective masses", "method": {"name": "r²SCAN without spin–orbit coupling or phonons, as the bare bands' conductivity masses, averaged over each edge's carriers at 300 K", "program": "The DFT code and BoltzTraP2 26.3.1"}, "notes": ["The distance to the next band is the least at one k-point, among the states within 0.1 eV of the edge.", "A density-of-states mass is that of one band with both spins which would hold as many carriers.", "Spin–orbit coupling on its heavy atoms can change the masses markedly.", "The moments are held in their order, which a real crystal may have lost at 300 K. Another order, even of nearly the same energy, can halve or double a heavy mass.", "The remaining notes are on the crystal's structure and ground state.", "r²SCAN puts Eu's filled 4f levels too high, which narrows the gap of a compound of divalent Eu or closes it, and its volume can be 5% too small. It also binds trivalent Eu too weakly, by about 0.6 eV for each Eu atom beyond its usual error, in our test against measurement.", "Beside the open 4f shell of trivalent Ce, Eu or Yb, the gap in r²SCAN usually opens at the 4f levels, and was 4 to 8 times too narrow in our tests on five oxides.", "r²SCAN can choose the wrong magnetic order, or give one to a crystal that really has none."], "caution": "Some of these results are doubtful; see the notes after them.", "values": {"electron_mass_mₑ": 5.6, "electron_density_of_states_mass_mₑ": 3.4, "effective_density_of_conduction_states_at_300_K_per_cm3": 1.5e+20, "conduction_bottom_at": "Γ", "distance_to_the_next_conduction_band_of_its_spin_eV": 0.07, "distance_to_the_conduction_bottom_of_the_other_spin_eV": 1.0, "hole_mass_mₑ": 10, "hole_density_of_states_mass_mₑ": 9.4, "effective_density_of_valence_states_at_300_K_per_cm3": 7.3e+20, "valence_top_at": "Γ", "distance_to_the_next_valence_band_of_its_spin_eV": 0.0, "distance_to_the_valence_top_of_the_other_spin_eV": 0.16}, "structure": {"origin_choice": 2, "cell": {"a": 10.784}, "sites": [["Pb", "16c", 0, 0, 0], ["Eu", "16d", 0.5, 0.5, 0.5], ["O", "8b", 0.375, 0.375, 0.375], ["O", "48f", 0.3446, 0.125, 0.125]], "relaxed_in": "r²SCAN", "starting_structure": "a calculated one from the Alexandria database"}, "ground_state": {"method": "r²SCAN", "program": "dft", "energy_above_hull_meV_per_atom": 0, "magnetic_order": "ferromagnetic"}, "notes_on_the_results": {"notes": ["Three bands of one spin meet at the valence top, to within 5 meV.", "The gap of these bands, 0.39 eV, is well under HSE06's, 2.23, so their edges may be other states than the real ones, or have other shapes.", "The remaining notes are on the crystal's structure and ground state.", "Its Eu has a moment of about 6 μB, which marks it as trivalent, or nearly so. The real trivalent ion has no moment in its ground state, since its orbital moment, which is left out here, cancels its spin. r²SCAN also puts its one empty majority-spin 4f level at or just above the Fermi level, which closes any real gap or makes it far too narrow."], "on_the_method": {"known_error": "We have no test on magnets or on bands as narrow as its electrons' and holes', whose masses depend strongly on the functional, and whose real carriers often hop as small polarons."}}, "run_times": {"this_property": ["r²SCAN single point with band energies, 5 runs (22 atoms, 128 k-points, spin-polarised): from 9 s (bands at 16 k-points) to 93 s (bands at 320 k-points) on 16 vCPUs (Intel Xeon), summing to 3.7 min.", "BoltzTraP2, band interpolation and Boltzmann transport (22 atoms, 16 bands, 118 irreducible k-points): 10 s on 4 vCPUs (AMD EPYC).", "Together these used 60 vCPU-minutes."]}}